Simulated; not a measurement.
{"material": "amorphous Si₇₇Ti₂₃ oxide", "nominal_atomic_percent": {"O": 66.67, "Si": 25.67, "Ti": 7.67}, "how_its_cells_were_made": "The learned potential PET-MAD-S 1.6 cooled 6 melts of about 102 atoms (starting temperature 4000 to 4400 K) at 89 to 97 K/ps, with its pressure corrected to DFT's, to 45% of their starting temperature, and then to 300 K in a few ps. VASP, in r²SCAN+rVV10 without spin, then relaxed each glass's atoms and volume at 0 K. Springs kept the hot anions from pairing. So fast a quench leaves more disorder than a real glass has, and the composition may really crystallise or unmix.", "cell": "Number 1 of 6. One cell's values scatter about the glass's.", "atoms_in_the_cell": {"O": 68, "Si": 26, "Ti": 8}, "structure": {"method": "A learned potential's quench, last relaxed in r²SCAN+rVV10 by our DFT code.", "cubic_cell_side_angstrom": 11.533, "positions_angstrom": {"O": [[5.18, 4.78, 6.64], [5.65, 4.83, 3.4], [2.09, 4.48, 2.37], [0.79, 9.08, 4.79], [3.85, 6.9, 8.26], [5.35, 2.72, 5.05], [5.41, 7.41, 3.12], [5.07, 6.09, 10.4], [6.71, 9.7, 2.51], [8.03, 1.43, 5.49], [5.69, 8.11, 0.55], [3.47, 1.1, 4.43], [6.72, 10.58, 0.13], [8.2, 8.42, 0.72], [3.99, 6.01, 1.22], [11.12, 4.48, 7.21], [4.3, 10.49, 10.79], [4.27, 3.68, 8.76], [4.68, 2.31, 2.41], [11.41, 9.49, 7.18], [9.11, 4.52, 8.95], [5.66, 9.99, 4.9], [3.62, 3.46, 0.4], [6.22, 11.49, 9.3], [6.69, 2.53, 7.58], [11.06, 2.81, 9.32], [8.5, 7.69, 6.24], [1.87, 10.23, 0.03], [9.75, 5.47, 5.17], [7.76, 3.97, 5.72], [0.78, 4.68, 4.88], [1.76, 4.49, 8.93], [9.36, 2.51, 7.35], [2.86, 8.87, 2.94], [7.38, 6.26, 4.42], [3.31, 8.02, 11.25], [5.27, 1.32, 11.46], [9.61, 7.66, 3.79], [2.69, 9.28, 9.14], [2.92, 0.97, 0.97], [11.42, 8.74, 2.16], [1.87, 5.33, 11.41], [6.71, 6.37, 8.22], [5.36, 9.67, 7.5], [0.47, 0.9, 11.52], [3.29, 10.46, 6.05], [11.11, 5.51, 10.26], [4.53, 0.97, 7.05], [0.41, 6.41, 3.07], [1.12, 11.24, 2.36], [7.36, 6.13, 1.75], [1.44, 7.01, 9.33], [2.81, 6.19, 4.17], [6.06, 0.56, 3.56], [10.06, 11.42, 6.2], [7.61, 11.02, 7.09], [9.52, 7.11, 8.83], [9.97, 6.63, 1.43], [11.5, 6.94, 6.19], [8.52, 6.04, 10.97], [11.32, 0.09, 8.65], [1.1, 0.35, 6.42], [2.05, 8.09, 6.94], [7.47, 9.13, 8.84], [2.16, 1.91, 9.36], [4.27, 8.06, 5.62], [8.14, 10.63, 4.49], [2.8, 2.75, 6.97]], "Si": [[1.53, 5.39, 3.61], [9.6, 5.81, 9.79], [8.85, 6.79, 4.94], [11.21, 5.37, 5.87], [2.52, 7.82, 8.44], [0.64, 8.4, 6.26], [5.62, 11.4, 10.81], [4.63, 9.58, 6.06], [11.37, 11.12, 7.09], [10.73, 7.37, 2.64], [8.51, 11.46, 5.83], [6.8, 9.21, 0.97], [4.89, 1.64, 3.86], [4.56, 7.05, 0.08], [3.04, 9.52, 10.7], [2.67, 3.22, 8.53], [4.14, 2.01, 0.91], [8.5, 6.83, 0.83], [1.16, 5.57, 9.99], [1.58, 0.09, 0.85], [6.66, 10.61, 3.83], [6.64, 10.38, 8.2], [10.19, 3.58, 8.2], [7.96, 2.61, 6.57], [6.44, 6.19, 3.05], [2.91, 4.79, 0.99]], "Ti": [[5.07, 5.66, 8.6], [2.9, 0.71, 6.13], [8.0, 7.62, 8.0], [3.81, 7.66, 3.93], [1.2, 9.57, 3.09], [4.93, 2.7, 7.13], [0.47, 1.35, 9.75], [6.13, 4.47, 5.16]]}}, "density": {"method": "The volume that VASP's r²SCAN+rVV10 gave after the learned potential's quench.", "known_error": "It was 4% from the measured density (root mean square) in 45 oxide glasses and dense films.", "g_per_cm3": 2.38}, "thermal_conductivity": {"method": "Calculated by the harmonic theory of Allen and Feldman, in r²SCAN+rVV10 without spin, by our plane-wave PAW DFT code. That relaxed the cell's atoms again at its volume, to 0.003 eV/Å, and found its force constants by perturbation theory, at 500 eV and Γ. They were interpolated to 4×4×4 wavevectors, with the long-ranged forces of the Born charges. A mode's diffusivity sums its couplings to the others by the heat flux, and we gave that sum's delta function a Gaussian's standard deviation of 1.4 meV, which is four spacings of the lower half of the modes. The modes have Bose–Einstein statistics, and the structure is frozen at every temperature. Anharmonicity, the long free paths of sound waves, any electrons' heat and a film's interfaces are left out.", "known_error": "It usually reads low, and it failed its check on films. For about 55 bulk oxide glasses at room temperature, it gave a median 0.8 of the measured value, and 0.65 to 1.1 for eight in ten. About a quarter of those were measured as diffusivities, which we multiplied by our own heat capacities. For 19 oxide and nitride films the median was 0.8 too, but that range was 0.5 to 1.6, and it predicted the changes between one laboratory's films no better than assuming none. In–Zn and In–Ga–Zn oxides read 0.45 to 0.75, and no oxide of Hf or Zr could be checked. Other temperatures are nearly unchecked, and the cold values can be much lower still, as Si₃N₄'s was at 100 K.", "at_300_k_w_per_m_k": 0.799, "along_x_y_and_z_at_300_k_w_per_m_k": [0.8, 0.738, 0.861], "by_temperature_w_per_m_k": {"100 K": 0.405, "150 K": 0.559, "200 K": 0.665, "250 K": 0.741, "300 K": 0.799, "400 K": 0.88, "500 K": 0.931, "600 K": 0.964}}, "dielectric_response": {"method": "Perturbation theory in r²SCAN+rVV10 by our DFT code, on a shifted 2×2×2 mesh, with the ions' part from the harmonic modes at Γ. One soft mode can dominate that part in a cell.", "known_error": "These weren't themselves checked against measurements. In 356 oxide cells both constants were a median 2% above those of a method in VASP, whose static constant erred by about 25% against measured oxides. That one was 1.6 to 1.8 times too high for five of nine films with much La or Zr, and only 0.4 to 0.6 of the four highest measured constants, those of Nb₂O₅, SrTa₂O₆, LaLuO₃ and a bismuth borate.", "electronic_dielectric_constant": 2.5, "static_dielectric_constant": 5.11, "mean_born_charges_e": {"O": -1.76, "Si": 3.42, "Ti": 3.82}}, "run_times": ["r²SCAN+rVV10 relaxation, perturbation theory with a field and Allen–Feldman sums in our DFT code (102 atoms): 797 s on 16 vCPUs (AMD EPYC)."]}